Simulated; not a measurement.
{"material": "GaN with Ca on 25% of the cation sites and Sn on 25% of the cation sites, stress-free", "series": ["GaN with 12 Ca on cation sites and 12 X on cation sites, in a cell of 48 formula units, stress-free: the element X changes", "GaN with 12 X on cation sites and 12 Sn on cation sites, in a cell of 48 formula units, stress-free: the element X changes", "GaN with n Ca on cation sites and n Sn on cation sites, in a cell of 48 formula units, stress-free: the number n changes"], "method": "Plane-wave PAW DFT in our DFT code, with static nuclei, in a neutral periodic cell of 48 formula units, Ga24Ca12Sn12N48. Structures were searched with the learned potential PET-MAD, which also proposed the steps, and relaxed on r²SCAN+rVV10's forces at the k-point (¼, ¼, ¼). Values in r²SCAN, PBEsol and LDA are each relaxed again in that functional, on its own lattice, and HSE06's are single points on the r²SCAN+rVV10 structures. Energies, gaps and charges are taken on four k-points that include Γ, after a search for lower electronic states, which also tries spin in the main method, and in the others if the gap is narrow. A gap is between the last filled and the first empty level there, a defect's included. The smooth cutoff is centred at 570 eV, or 510 eV in HSE06. The cell's size and c/a are free, and it keeps its hexagonal shape. The cations are in one fixed quasi-random arrangement. Coordinations are Hoppe's effective ones, with their weighted bond lengths. The dopants' and vacancies' sites aren't searched again in the reversed state, so it can differ in energy. Uniform reversal is a climbing elastic band on which the columns of atoms along c are held in step. The atoms are otherwise free. A barrier is its top over the starting state. That top wasn't tested for a second unstable direction, so a lower way may lie beside it. The polarisation is half the charge that a reversal moves along c, by Berry phases. Those phases, and the images' and the reversed state's energies, are at (¼, ¼, ¼). The steepest slope is the field along c at which the band's own path would run downhill throughout. Nothing is relaxed in a field, so it only estimates the intrinsic coercive field. Real films switch by nuclei and moving walls, at lower fields. The free path holds no atoms, and its barrier depends on the cell's size. It was searched with PET-MAD, on which its way between the saddles rests. The other methods have only the saddle that is highest in the main one.", "known_errors": ["The checks against measurements give mean differences, for r²SCAN+rVV10 unless another method is named. Our marks were set beforehand. A value's is in brackets, and changes between compositions or stresses have to be within 50% of their size, with 80% going the right way.", "The polarisation, against the remanent one of AlScN, AlBN, AlYN, AlGdN, GaScN and ZnMgO films: 7% off on 15 values (mark 10%); the changes are 37% off; 6 of 6 go the right way. This met our marks.", "The steepest slope of a uniform reversal's energy against its polarisation, in stress-free cells, against alloy films' coercive fields: 4.0 times as large on 9 values (mark 50%). This missed our marks. In clamped AlScN it's 6 times. Films switch by nuclei and moving walls.", "That slope's relative changes, against those of coercive fields: the changes are 39% off; 12 of 14 go the right way. This met our marks.", "Barriers have no measured values. Other dopants weren't checked, nor the effects of vacancies.", "VASP's r²SCAN+rVV10 differs by 1% on 6 barriers (of 228 meV per formula unit on average).", "In undoped crystals, on 24 barriers (of 409 meV per formula unit on average), the differences from the RPA are 3% for r²SCAN+rVV10, 4% for r²SCAN, 8% for PBEsol, 4% for LDA and 2% for HSE06.", "The free path is searched twice, the second time harder, and the lower sound one is kept. ", "Our DFT code warns that the Berry phases' mesh is coarse, but 2×2×4 k-points changed 7 polarisations by 0.2% at most.", "Another quasi-random arrangement of the dopants changed 12 uniform barriers by 4% on average, and 19 meV per formula unit at most."], "starting_state": {"r²SCAN+rVV10": {"a_A": 3.414, "c_A": 5.417, "c_over_a": 1.587, "mean_u": 0.3842, "least_and_most_buckling_of_a_column_A": [0.34, 0.82], "volume_per_cation_site_A3": 27.34, "by_element": {"Ga": {"coordination": 3.9, "bond_A": 1.967, "bader_charge_e": 1.63}, "Ca": {"coordination": 4.0, "bond_A": 2.298, "bader_charge_e": 1.46}, "Sn": {"coordination": 3.9, "bond_A": 2.067, "bader_charge_e": 1.96}, "N": {"coordination": 3.5, "bond_A": 2.025, "bader_charge_e": -1.67}}}, "gap_eV": {"r²SCAN+rVV10": 0.36, "HSE06": 1.1}}, "uniform_reversal": {"by the layered hexagonal structure": {"motion": "Each buckled layer flattens, and buckles the other way.", "barrier_meV_per_formula_unit": {"r²SCAN+rVV10": 230.8, "r²SCAN": 242.3, "PBEsol": 213.9, "LDA": 213.8, "HSE06": 250.3}, "polarisation_uC_per_cm2": {"r²SCAN+rVV10": 109.3, "r²SCAN": 108.8}, "no_polarisation": {"PBEsol": "The gap falls under 0.15 eV on this route.", "LDA": "The gap falls under 0.15 eV on this route."}, "steepest_slope_as_a_field_there_and_back_MV_per_cm": {"r²SCAN+rVV10": [23.5, 21.2], "r²SCAN": [24.9, 22.4]}, "reversed_state's_energy_meV_per_formula_unit": {"r²SCAN+rVV10": 1.1, "r²SCAN": 1.9, "PBEsol": 2.4, "LDA": 1.3}, "r²SCAN+rVV10": {"anions'_mean_travel_against_the_cations_A": 1.237, "effective_charge_of_an_anion_over_that_travel_e": -3.01, "images": {"charge_switched_uC_per_cm2": [0.0, 5.0, 13.0, 25.4, 44.9, 72.8, 106.4, 141.3, 170.9, 191.6, 204.9, 213.3, 218.5], "energy_meV_per_formula_unit": [0.0, 9.5, 39.6, 88.5, 149.6, 206.3, 230.8, 205.0, 146.2, 85.9, 38.9, 10.4, 1.1], "largest_force_left_eV_per_A": 0.04}}, "top": {"r²SCAN+rVV10": {"a_A": 3.586, "c_A": 4.713, "c_over_a": 1.314, "mean_u": 0.4957, "least_and_most_buckling_of_a_column_A": [0.0, 0.1], "volume_per_cation_site_A3": 26.25, "by_element": {"Ga": {"coordination": 3.7, "bond_A": 1.995, "bader_charge_e": 1.63}, "Ca": {"coordination": 4.7, "bond_A": 2.321, "bader_charge_e": 1.45}, "Sn": {"coordination": 4.4, "bond_A": 2.119, "bader_charge_e": 2.04}, "N": {"coordination": 3.7, "bond_A": 2.074, "bader_charge_e": -1.69}}}, "gap_eV": {"r²SCAN+rVV10": 0.31, "HSE06": 1.03}}}}, "lowest_free_path_found": {"search": "PET-MAD relaxed 10 paths, towards 1 reversed state. The one that was kept, by its r²SCAN+rVV10 top, began as the route by the layered hexagonal structure, taken by single columns. It has 22 high summits in PET-MAD, of which r²SCAN+rVV10 refined 1.", "barrier_meV_per_formula_unit": {"r²SCAN+rVV10": 66.7, "r²SCAN": 64.3, "PBEsol": 63.9, "LDA": 66.4, "HSE06": 62.8}, "r²SCAN+rVV10": {"barrier_eV_per_cell": 3.2, "barrier_over_the_lowest_uniform_one": 0.29, "columns_at_the_top": {"under a fifth of the way": 5, "on their way": 2, "over four fifths of the way": 17}}, "top": {"r²SCAN+rVV10": {"a_A": 3.443, "c_A": 5.38, "c_over_a": 1.563, "mean_u": 0.561, "least_and_most_buckling_of_a_column_A": [-0.79, 0.78], "volume_per_cation_site_A3": 27.61, "by_element": {"Ga": {"coordination": 3.8, "bond_A": 1.963, "bader_charge_e": 1.63}, "Ca": {"coordination": 4.0, "bond_A": 2.307, "bader_charge_e": 1.46}, "Sn": {"coordination": 3.9, "bond_A": 2.067, "bader_charge_e": 1.99}, "N": {"coordination": 3.4, "bond_A": 2.02, "bader_charge_e": -1.68}}}, "gap_eV": {"r²SCAN+rVV10": 0.51, "HSE06": 1.24}}}, "changes": {"from": "GaN, stress-free", "the barrier to uniform reversal by the layered hexagonal structure, in meV per formula unit": {"r²SCAN+rVV10": -259.4, "r²SCAN": -253.1, "PBEsol": -254.2, "LDA": -273.2, "HSE06": -239.4, "methods_agree_on_the_sign": "yes"}, "the barrier on the lowest free path found, in meV per formula unit": {"r²SCAN+rVV10": -59.5, "r²SCAN": -55.7, "PBEsol": -54.6, "LDA": -60.2, "HSE06": -53.6, "methods_agree_on_the_sign": "yes"}, "the polarisation that reverses by the layered hexagonal structure, in μC/cm²": {"r²SCAN+rVV10": -24.9, "r²SCAN": -24.7, "methods_agree_on_the_sign": "yes among these, but there is no value in PBEsol and LDA"}}, "r²SCAN+rVV10_structure_at_the_top_by_the_layered_hexagonal_structure": {"cell_A": [[10.759, 0.0, 0.0], [0.0, 12.423, 0.0], [0.0, 0.0, 9.425]], "fractional_positions": {"Ga": "0.0008 0.0081 0.9791; 0.1588 0.2448 0.9761; 0.9920 0.0011 0.4615; 0.1634 0.2480 0.4649; 0.9907 0.1751 0.7068; 0.1472 0.4068 0.7165; 0.9882 0.6632 0.2238; 0.9914 0.4988 0.4714; 0.9852 0.6547 0.7186; 0.3458 0.1724 0.2351; 0.5048 0.4154 0.2253; 0.5067 0.2521 0.4866; 0.5129 0.9258 0.2200; 0.5175 0.9258 0.7270; 0.8393 0.2522 0.9677; 0.6792 0.9964 0.4722; 0.8341 0.2470 0.4750; 0.6783 0.1671 0.7218; 0.8322 0.4143 0.7110; 0.6670 0.4916 0.9557; 0.8330 0.9133 0.2205; 0.6692 0.4990 0.4891; 0.8318 0.7504 0.4743; 0.6834 0.6641 0.7237", "Ca": "0.9974 0.1640 0.2284; 0.1579 0.4079 0.2229; 0.1731 0.9253 0.2247; 0.1636 0.9269 0.7196; 0.3463 0.0065 0.9732; 0.3503 0.0056 0.4719; 0.3296 0.1732 0.7141; 0.5054 0.4192 0.7189; 0.3241 0.4866 0.9754; 0.3253 0.6650 0.7202; 0.6810 0.0065 0.9738; 0.8309 0.7506 0.9702", "Sn": "0.9916 0.4921 0.9682; 0.1522 0.7583 0.9651; 0.1459 0.7534 0.4791; 0.5042 0.2567 0.9599; 0.5010 0.7448 0.9613; 0.3305 0.6624 0.2238; 0.3255 0.4854 0.4802; 0.5113 0.7521 0.4842; 0.6644 0.1689 0.2264; 0.8186 0.4197 0.2313; 0.6665 0.6627 0.2215; 0.8427 0.9220 0.7231", "N": "0.9782 0.9875 0.2314; 0.1860 0.2329 0.2412; 0.9891 0.1671 0.4753; 0.1438 0.4193 0.4718; 0.9883 0.0226 0.7028; 0.1391 0.2563 0.6949; 0.9972 0.1693 0.9588; 0.1423 0.3977 0.9592; 0.9745 0.5095 0.2103; 0.1536 0.7300 0.2267; 0.9837 0.6573 0.4624; 0.1502 0.9160 0.4688; 0.9867 0.4966 0.7260; 0.1327 0.7369 0.7146; 0.0057 0.6558 0.9758; 0.1524 0.9212 0.9716; 0.3710 0.0164 0.2209; 0.5020 0.2583 0.2128; 0.3445 0.1953 0.4680; 0.5124 0.4144 0.4632; 0.3634 0.9860 0.7206; 0.5291 0.2413 0.7307; 0.3265 0.1938 0.9769; 0.5168 0.4208 0.9791; 0.3492 0.4971 0.2338; 0.4991 0.7503 0.2263; 0.3322 0.6701 0.4613; 0.5324 0.9094 0.4550; 0.3051 0.4831 0.7008; 0.5319 0.7523 0.7188; 0.3246 0.6769 0.9820; 0.5212 0.8994 0.9874; 0.6792 0.9969 0.2365; 0.8223 0.2603 0.2285; 0.6674 0.1675 0.4597; 0.8315 0.4177 0.4684; 0.6733 0.0083 0.7048; 0.8286 0.2567 0.7116; 0.6793 0.1856 0.9842; 0.8222 0.4125 0.9719; 0.6559 0.4993 0.2329; 0.8319 0.7529 0.2333; 0.6740 0.6596 0.4585; 0.8351 0.9091 0.4878; 0.6897 0.5111 0.7110; 0.8348 0.7422 0.7069; 0.6546 0.6454 0.9815; 0.8595 0.9233 0.9521"}}, "run_times": ["one route's r²SCAN+rVV10 relaxations and elastic bands in our DFT code, with starts and steps from PET-MAD (96 atoms): 752 s on 8 vCPUs (AMD EPYC 9755).", "a search for paths with PET-MAD, and its r²SCAN+rVV10 saddles in our DFT code, 2 runs (96 atoms): 2,209 to 4,128 s each on 16 vCPUs (Intel Xeon 6975P-C).", "r²SCAN+rVV10 single points in our DFT code, with a search for lower electronic states and Bader charges (96 atoms): 1,089 s on 8 vCPUs (AMD EPYC 9755).", "the phases, bands and saddle relaxed again in r²SCAN, in our DFT code, with steps from PET-MAD (96 atoms): 595 s on 8 vCPUs (AMD EPYC 9755).", "r²SCAN single points in our DFT code, with a search for lower electronic states (96 atoms): 1,176 s on 8 vCPUs (AMD EPYC 9755).", "the phases, bands and saddle relaxed again in PBEsol, in our DFT code, with steps from PET-MAD (96 atoms): 499 s on 8 vCPUs (AMD EPYC 9755).", "PBEsol single points in our DFT code, with a search for lower electronic states (96 atoms): 1,274 s on 8 vCPUs (AMD EPYC 9755).", "the phases, bands and saddle relaxed again in LDA, in our DFT code, with steps from PET-MAD (96 atoms): 596 s on 8 vCPUs (AMD EPYC 9755).", "LDA single points in our DFT code, with a search for lower electronic states (96 atoms): 838 s on 8 vCPUs (AMD EPYC 9755).", "HSE06 single points in our DFT code, with a search for lower electronic states (96 atoms): 178 s on one H100.", "r²SCAN+rVV10 single points in our DFT code, with a search for lower electronic states and Berry phases (96 atoms): 239 s on 8 vCPUs (AMD EPYC 9755).", "r²SCAN single points in our DFT code, with a search for lower electronic states and Berry phases (96 atoms): 227 s on 8 vCPUs (AMD EPYC 9755).", "PBEsol single points in our DFT code, with a search for lower electronic states and Berry phases (96 atoms): 179 s on 8 vCPUs (AMD EPYC 9755).", "LDA single points in our DFT code, with a search for lower electronic states and Berry phases (96 atoms): 166 s on 8 vCPUs (AMD EPYC 9755)."]}